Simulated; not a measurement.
{"material": "amorphous Ti₃₉Nb₂₅Ge₁₈La₁₈ oxide", "family": "optical oxide films and glasses", "design": {"base": "Ti", "second": "Nb", "second_percent": 25, "third": "La", "third_percent": 18, "fourth": "Ge", "fourth_percent": 18}, "nominal_atomic_percent": {"Ge": 5.93, "La": 5.93, "Nb": 8.24, "O": 67.05, "Ti": 12.85}, "method": "One cell of this glass, which learned potentials quenched from the melt and DFT then relaxed. One cell's values scatter about the glass's. Springs kept the hot anions from pairing. So fast a quench leaves more disorder than a real glass has, and the composition may really crystallise or unmix. VASP then calculated the cells in r²SCAN+rVV10 at one k-point, without spin. A cell counts as relaxed if no force is over 0.15 eV/Å. A learned potential proposes how the ions follow a strain or a field, and directions in which it slides are pinned. That can leave one cell's modulus a fifth too high. The moduli are Voigt's averages, an upper bound. Neighbours are counted within 1.32 times the cation's usual distance to its three nearest anions, and their means are over the cations. The mean bond length averages each kind of bond's median. The formation energy is from the elements' crystals and molecules, whose runs had their own cutoff and k-meshes, with no correction. The electrons' responses are plain r²SCAN's. The spectrum is of independent electrons on a finer mesh, with the empty bands raised by HSE06's shift. Tauc's line is fitted where α is 30,000 to 200,000 per cm, and no gap is given where it ends well below the cells' lowest transitions. The index is at 633 nm, from ε∞ in a finite field, with that spectrum's dispersion.", "check_against_measurements": {"summary": "Against measurements on dense films and bulk glasses of oxides and oxynitrides, this method's mean error, and its root-mean-square error in a change, were: density 1% low and 5% (45 cases); Young's modulus 18% low and 21% (29 cases); index 1% high and 3% (34 cases); dielectric constant κ 3% low and 37% (76 cases); Tauc gap 13% low and 23% (31 cases, and 1 with no value). Over amorphous materials of all sorts, they were 1% high and 2% for 50 bond lengths, and 1% high and 13% for 53 coordination numbers. No formation energy or thermal conductivity was compared.", "properties": {"density": {"bar": "met", "least_change_taken_as_resolved": "12%"}, "Young's modulus": {"bar": "missed, with an error in a change of 21% (23% among films), against a bar of 11% and 64% for predicting no change", "least_change_taken_as_resolved": "26%"}, "refractive index": {"bar": "missed, with an error in a change of 4.1% among films, against a bar of 3.5% and 19% for predicting no change", "least_change_taken_as_resolved": "7%"}, "dielectric constant κ": {"bar": "missed, with an error in a change of 37% (45% among films), against a bar of 15% and 90% for predicting no change", "least_change_taken_as_resolved": "57%"}, "Tauc gap": {"bar": "missed, with an error in a change of 23%, against a bar of 9% and 39% for predicting no change", "least_change_taken_as_resolved": "26%"}, "mean bond length": {"bar": "missed, with an error in a change of 2.7% among films, against a bar of 2% and 22% for predicting no change", "least_change_taken_as_resolved": "4%"}, "mean coordination number": {"bar": "missed, with an error in a change of 13% (15% among films), against a bar of 10% and 69% for predicting no change", "least_change_taken_as_resolved": "17%"}}}, "atoms_in_the_cell": {"Ge": 6, "La": 6, "Nb": 8, "O": 67, "Ti": 13}, "density_g_per_cm3": 4.832, "youngs_modulus_gpa": 87.849, "mean_coordination": 5.939, "mean_bond_length_angstrom": 2.082, "formation_energy_ev_per_atom": -3.017, "static_dielectric_constant": 23.993, "refractive_index": 2.19, "tauc_gap_ev": 4.228, "bulk_modulus_gpa": 82.323, "shear_modulus_gpa": 33.222, "electronic_dielectric_constant": 4.575, "hse06_gap_between_levels_at_gamma_ev": 4.198, "failures": [], "structure_from_the_learned_potential": {"cubic_cell_side_angstrom": 10.853, "positions_angstrom": {"Ge": [[0.1, 1.517, 8.711], [2.153, 8.426, 5.826], [5.194, 2.119, 7.155], [0.512, 0.636, 5.94], [5.653, 8.254, 1.932], [4.505, 6.808, 7.582]], "La": [[10.197, 6.278, 4.826], [2.84, 6.529, 3.004], [5.923, 5.018, 9.936], [7.304, 0.471, 9.178], [10.099, 5.302, 9.876], [2.204, 4.172, 7.167]], "Nb": [[10.677, 7.984, 2.041], [1.798, 10.486, 0.942], [6.654, 5.439, 3.364], [2.486, 4.39, 0.189], [7.473, 8.317, 7.17], [8.123, 0.353, 5.784], [6.824, 4.634, 6.731], [0.271, 8.831, 8.693]], "O": [[5.33, 6.908, 3.04], [3.267, 1.015, 0.803], [6.88, 9.52, 5.647], [6.714, 7.555, 0.788], [4.073, 3.424, 10.681], [4.138, 8.512, 1.178], [2.679, 4.191, 2.203], [9.66, 8.185, 3.494], [1.834, 4.863, 9.359], [0.307, 2.164, 6.873], [3.689, 9.108, 4.968], [0.629, 3.954, 0.562], [8.465, 1.809, 6.882], [4.427, 5.04, 7.611], [6.406, 9.576, 2.772], [1.725, 8.496, 1.203], [7.215, 0.946, 4.187], [6.815, 3.494, 3.435], [8.692, 1.407, 1.654], [3.474, 2.018, 7.308], [8.318, 5.961, 3.313], [2.993, 7.04, 6.668], [2.844, 9.884, 10.091], [3.684, 10.17, 7.458], [10.381, 3.211, 8.868], [9.871, 0.217, 5.108], [8.477, 10.019, 7.372], [2.525, 10.488, 2.741], [9.56, 0.974, 9.751], [6.368, 4.805, 1.43], [1.764, 1.543, 9.299], [5.903, 1.701, 2.075], [8.597, 7.264, 6.267], [10.831, 10.033, 1.935], [9.558, 7.935, 8.863], [8.364, 4.261, 5.683], [7.951, 6.134, 10.04], [1.717, 10.241, 5.533], [0.554, 6.321, 2.498], [2.279, 4.584, 4.777], [6.201, 3.224, 8.092], [3.074, 6.144, 0.541], [6.072, 0.575, 7.062], [3.721, 2.156, 3.625], [4.799, 0.453, 4.863], [5.43, 8.173, 6.884], [6.665, 2.703, 10.711], [0.204, 3.293, 3.201], [6.549, 6.28, 7.748], [0.338, 10.765, 7.757], [6.079, 5.543, 5.181], [5.652, 3.01, 5.672], [9.691, 7.478, 0.545], [0.733, 8.306, 6.943], [8.316, 9.911, 0.614], [8.974, 3.902, 1.05], [0.306, 10.011, 10.335], [4.317, 7.26, 9.311], [0.548, 1.32, 1.04], [7.101, 8.779, 9.095], [1.58, 1.581, 4.716], [1.442, 7.601, 4.471], [1.464, 7.643, 9.522], [10.8, 4.889, 6.737], [4.815, 1.102, 9.369], [8.355, 4.475, 8.123], [6.04, 0.051, 0.374]], "Ti": [[2.978, 0.306, 4.288], [3.22, 0.47, 8.788], [10.435, 2.85, 1.616], [9.833, 0.102, 0.615], [7.106, 0.111, 1.837], [5.612, 2.033, 4.013], [9.555, 3.585, 7.063], [3.082, 7.946, 10.525], [4.975, 9.867, 6.114], [2.085, 3.238, 3.671], [4.843, 1.654, 0.363], [7.328, 3.184, 1.472], [8.045, 7.859, 10.454]]}}, "structure_relaxed_by_dft": {"cubic_cell_side_angstrom": 10.84, "positions_angstrom": {"Ge": [[0.095, 1.557, 8.721], [2.19, 8.4, 5.819], [5.171, 2.114, 7.181], [0.541, 0.625, 5.976], [5.606, 8.281, 1.929], [4.573, 6.765, 7.544]], "La": [[10.164, 6.279, 4.806], [2.804, 6.42, 3.021], [5.922, 4.976, 9.908], [7.317, 0.523, 9.169], [10.099, 5.354, 9.816], [2.236, 4.172, 7.096]], "Nb": [[10.671, 7.981, 2.024], [1.81, 10.446, 0.936], [6.605, 5.486, 3.331], [2.469, 4.353, 0.147], [7.504, 8.323, 7.216], [8.12, 0.37, 5.792], [6.812, 4.611, 6.711], [0.267, 8.818, 8.703]], "O": [[5.232, 6.937, 3.031], [3.28, 0.959, 0.732], [6.92, 9.521, 5.657], [6.786, 7.543, 0.927], [4.076, 3.402, 10.66], [4.185, 8.553, 1.01], [2.651, 4.116, 2.155], [9.66, 8.201, 3.484], [1.839, 4.818, 9.302], [0.297, 2.184, 6.895], [3.709, 9.128, 4.968], [0.6, 3.986, 0.543], [8.444, 1.822, 6.914], [4.46, 4.978, 7.545], [6.294, 9.634, 2.781], [1.744, 8.461, 1.226], [7.22, 0.974, 4.193], [6.763, 3.527, 3.434], [8.674, 1.415, 1.656], [3.445, 2.029, 7.309], [8.279, 5.977, 3.291], [3.058, 7.003, 6.623], [2.767, 9.827, 10.008], [3.663, 10.19, 7.43], [10.259, 3.218, 8.885], [9.872, 0.233, 5.137], [8.492, 10.041, 7.396], [2.556, 10.479, 2.72], [9.566, 0.955, 9.762], [6.328, 4.809, 1.418], [1.752, 1.585, 9.337], [5.887, 1.709, 2.071], [8.579, 7.24, 6.284], [0.002, 10.03, 1.956], [9.498, 7.962, 8.799], [8.355, 4.216, 5.654], [7.923, 6.153, 10.03], [1.683, 10.182, 5.474], [0.503, 6.3, 2.497], [2.294, 4.56, 4.719], [6.223, 3.191, 8.104], [3.038, 6.11, 0.535], [6.07, 0.574, 7.049], [3.727, 2.139, 3.605], [4.807, 0.46, 4.864], [5.456, 8.214, 6.925], [6.665, 2.698, 10.704], [0.214, 3.238, 3.195], [6.501, 6.282, 7.742], [0.408, 10.769, 7.773], [6.078, 5.558, 5.167], [5.637, 3.003, 5.682], [9.708, 7.469, 0.504], [0.802, 8.291, 6.984], [8.318, 9.891, 0.678], [8.947, 3.921, 1.09], [0.284, 9.968, 10.355], [4.28, 7.192, 9.273], [0.558, 1.321, 1.04], [7.085, 8.794, 9.141], [1.642, 1.576, 4.796], [1.448, 7.55, 4.483], [1.383, 7.572, 9.557], [10.794, 4.882, 6.713], [4.804, 1.101, 9.326], [8.316, 4.531, 8.07], [6.068, 0.08, 0.353]], "Ti": [[2.995, 0.261, 4.302], [3.183, 0.466, 8.79], [10.419, 2.855, 1.599], [9.829, 0.101, 0.644], [7.1, 0.127, 1.844], [5.607, 2.039, 4.007], [9.542, 3.587, 7.036], [3.064, 7.888, 10.479], [5.011, 9.881, 6.129], [2.092, 3.18, 3.641], [4.856, 1.65, 0.343], [7.31, 3.202, 1.492], [8.024, 7.868, 10.49]]}}, "run_times": ["melt and quench on the learned potential PET-MAD-S 1.6 (with VASP's single points, to correct its pressure), 6 runs (97 to 101 atoms): 4,426 to 6,460 s each on 4 vCPUs (Intel Xeon).", "r²SCAN+rVV10 relaxation in VASP, 6 runs (97 to 101 atoms): 1,289 to 3,923 s each on 16 vCPUs (AMD EPYC, Intel Xeon).", "r²SCAN response to a field in VASP, 4 runs (97 to 100 atoms): 2,088 to 4,459 s each on 16 vCPUs (AMD EPYC, Intel Xeon).", "r²SCAN response to a field in VASP (again, by damped steps, as the Born charges had missed their sum rule), 2 runs (100 atoms): 3,821 to 3,973 s each on 16 vCPUs (AMD EPYC).", "r²SCAN+rVV10 force constants in VASP, 4 runs (97 to 100 atoms): 1,602 to 2,103 s each on 16 vCPUs (AMD EPYC, Intel Xeon).", "r²SCAN+rVV10 elastic constants in VASP, 5 runs (97 to 101 atoms): 2,853 to 4,546 s each on 16 vCPUs (AMD EPYC, Intel Xeon).", "HSE06 levels in VASP, 4 runs (97 to 100 atoms): 332 to 606 s each on 16 vCPUs (AMD EPYC, Intel Xeon).", "r²SCAN optical spectrum in VASP, 4 runs (97 to 100 atoms): 713 to 1,117 s each on 16 vCPUs (AMD EPYC, Intel Xeon).", "r²SCAN+rVV10 elastic constants in VASP, with no result: 3,439 s on 16 vCPUs (AMD EPYC)."]}